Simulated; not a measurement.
{"formula": "GeTe", "space_group": "R3m", "property": "point defect", "of": {"defect": "Te vacancy"}, "method": {"name": "DD-RSH-CAM supercell at one k-point, with the atoms relaxed from where r²SCAN+rVV10 left them after a search in PBEsol, and corrected for its size, with r²SCAN+rVV10's changes of energy in a larger supercell of 100 atoms", "program": "VASP 6.6.1, with our DFT code for the band gap and the permittivities, and pydefect 0.10.1 for the correction", "known_error": "Seven anion vacancies' levels were 0.2 eV from measured ones on average; those tests had no larger supercell and no relaxation in the hybrid."}, "notes": ["Charges from +2 to 0 were calculated, in a supercell of 50 atoms whose images lie 10.8 Å apart. There, at one mean-value k-point, away from Γ, VASP relaxed seven defect structures with PBEsol, and then, with r²SCAN+rVV10, the best at each charge that the defect held. A relaxation stops, often at its first step in the second functional, once it is predicted to gain under 4 meV more in the first or 8 meV in the second, and that gain is counted. One that runs out of steps may have up to 50 meV left. The size correction (after Kumagai and Oba) uses a static permittivity of 39 to 104 by axis.", "The remaining notes are on the crystal's structure and ground state.", "A real form can lie above another if it is made at high pressure or temperature. DFT can also misrank two forms, as r²SCAN puts rutile above anatase, and hcp Co above bcc.", "Without spin–orbit coupling, a narrow gap in r²SCAN+rVV10 of a compound of Sb, Te, Hg or Tl can be too wide as well as too narrow."], "caution": "Some of these results are doubtful; see the notes after them.", "structure": {"cell": {"a": 4.172, "c": 10.81}, "sites": [["Ge", "3a", 0, 0, 0], ["Te", "3a", 0, 0, 0.4677]], "relaxed_in": "r²SCAN+rVV10", "starting_structure": "a calculated one from the Materials Project"}, "values": {"host_band_gap_eV": 0.56}, "ground_state": {"method": "r²SCAN+rVV10", "program": "our DFT code", "energy_above_hull_meV_per_atom": 24, "magnetic_order": "none"}, "notes_on_the_results": {"notes": ["VASP then relaxed the perfect cell and three of the defect's structures in DD-RSH-CAM, on the same lattice but without dispersion forces. The perfect cell's atoms moved by up to 0.01 Å, which gained 0.01 eV, and the defect's structures were given the same moves beforehand. The valence-band top is the perfect cell's highest level, moved by r²SCAN's step from its k-point to the true top, and the gap of 0.6 eV is DD-RSH-CAM's by our DFT code. These values leave out spin–orbit coupling, which narrows the ground state's gap by 0.08 eV. DD-RSH-CAM's share of exact exchange falls from 100% at short range to 3% at long range, which is the inverse of the crystal's electronic permittivity, and is half way between at 0.4 Å.", "The study in r²SCAN has these doubts. A separate search, for the crystal's doping limits, found this defect lower in the first supercell, with a formation energy at the valence-band top of 1.53 eV at a charge of −2 and 1.82 eV at −3. So which charges are stable isn't settled, nor is any level or energy that this undercuts. With the Fermi level at the conduction-band bottom, Ge on Te's site and a distant vacancy of Ge together cost 3.9 eV less, so there this vacancy may turn into such a pair. The hybrid started only from its structures, so a level beside a charge of +2, 0, −2 and −3 isn't settled here either.", "With r²SCAN+rVV10, VASP also relaxed the states that are stable or nearly so in a larger supercell, of 100 atoms whose images lie 14.0 Å apart, and corrected them likewise. That changed their energies by −0.23 eV at +2, −0.25 eV at +1 and −0.21 eV at 0. DD-RSH-CAM wasn't run in that cell, and its energies at those charges are given the same changes.", "As the Fermi level rises through the gap, the defect's charge seems to go from +2 to 0. (+2/0) isn't settled, and came out 0.39 eV above the valence-band top and 0.17 eV below the conduction-band bottom. It takes more than one electron at once, but there the charge +1 lies 0.07 eV higher, so near that a negative U isn't shown. No negative state was found to be stable in the gap.", "Counting from the valence-band top, the study from r²SCAN+rVV10's energies, in HSE06's gap of 0.7 eV, has (+2/0) at 0.35 eV. That puts (+2/0) 0.38 eV below HSE06's conduction-band bottom. Not all of that study's levels are settled.", "At a charge of +2, its 6 nearest Ge (at first 2.81 to 3.23 Å away) move by up to 0.5 Å outwards. At a charge of 0, its 6 nearest Ge (at first 2.81 to 3.23 Å away) move by up to 0.3 Å outwards and 0.5 Å inwards.", "The defect's own relaxation in DD-RSH-CAM gained 0.02 eV at +2, 0.02 eV at +1 and 0.03 eV at 0.", "The following capture's numbers are only for information, and aren't settled, since one of its two states isn't counted as stable. At a charge of 0 the defect can capture a hole from the valence-band top, which frees 0.33 eV. The atoms then move, by 11.6 amu^½ Å in mass-weighted distance, and give 0.39 eV to phonons, which is more than that, so it gives off no light. By the forces that set off that motion, the phonons' mean energy is 5 meV, and so the Huang–Rhys factor is 74. The two states' parabolas cross 0.00 eV up, which is the classical barrier to capture without light. Any error in DD-RSH-CAM's gap passes into these energies. This capture is at the level (+1/0), 0.33 eV above the valence-band top and 0.24 eV below the conduction-band bottom. That isn't among the levels above, since the state at a charge of +1 misses being stable by 0.07 eV where it comes nearest. In that state, with one unpaired electron and 48% of the atoms' spin on four Ge, its 6 nearest Ge (at first 2.81 to 3.23 Å away) move by up to 0.2 Å outwards.", "No run was made at a negative charge, since the search stops where PBEsol shows no level of the defect's own for more electrons, so such a state isn't ruled out.", "The remaining notes are on the crystal's structure and ground state.", "The crystal lies 24 meV per atom above another structure of this formula, one from Alexandria in space group R-3m, whose strongest bonds, judged by their lengths, form layers."]}, "run_times": {"this_property": ["Our DFT code, r²SCAN DFPT permittivity and Born charges with their ground state (2 atoms, 9×9×9 k-mesh, 18×18×18 k-mesh for the density and further k-points of its own for the field's response): 2.1 min on 4 vCPUs (Intel Xeon 6975P-C).", "Our DFT code, RPA@r²SCAN dielectric matrix at one q-point with its ground state (2 atoms, 2×2×2 k-mesh, 488 empty bands, 150 eV screening cutoff): 3 s on 4 vCPUs (AMD EPYC).", "Our DFT code, DD-RSH-CAM single point (2 atoms, 7×7×7 k-mesh): 14 s on 16 vCPUs (AMD EPYC).", "Our DFT code, DD-RSH-CAM's screened stand-in single point with band energies (2 atoms, 7×7×7 k-mesh, bands at 8 k-points): 44 s on 16 vCPUs (AMD EPYC).", "Our DFT code, r²SCAN single point, 2 runs (2 atoms): 4 s (9×9×9 k-mesh) and 7 s (196 k-points) on 4 vCPUs (Intel Xeon).", "Our DFT code, r²SCAN single point with band energies, 4 runs (2 atoms): from 4 s (432 k-points, bands at 45 k-points) to 12 s (432 k-points, bands at 249 k-points) on 4 vCPUs, summing to 24 s.", "Our DFT code, HSE06 single point with band energies (2 atoms, 7×7×7 k-mesh, bands at 8 k-points): 24 s on 16 vCPUs (AMD EPYC).", "Our DFT code, r²SCAN DFPT Γ-point phonons, permittivity and Born charges with their ground state (2 atoms, 9×9×9 k-mesh, 18×18×18 k-mesh for the density and further k-points of its own for the field's response): 2.0 min on 4 vCPUs (AMD EPYC).", "pydefect, finite-size charge corrections, 12 runs: 2 s each on 4 vCPUs (Intel Xeon), summing to 24 s.", "Its runs, timed or not, include those on the perfect crystal, and the semilocal search for the defect's structures."]}}